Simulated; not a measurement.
{"material": "amorphous B₇₀Si₂₂Na₈ oxide", "family": "silicate glasses and oxynitrides", "design": {"base": "B", "second": "Si", "second_percent": 22, "third": "Na", "third_percent": 8, "fourth": null, "fourth_percent": 0, "nitrogen": 0}, "nominal_atomic_percent": {"B": 27.67, "Na": 3.16, "O": 60.47, "Si": 8.7}, "method": "One cell of this glass, which learned potentials quenched from the melt and DFT then relaxed. One cell's values scatter about the glass's. Springs kept the hot anions from pairing. So fast a quench leaves more disorder than a real glass has, and the composition may really crystallise or unmix. VASP then calculated the cells in r²SCAN+rVV10 at one k-point, without spin. A learned potential proposes how the ions follow a strain or a field, and directions in which it slides are pinned. That can leave one cell's modulus a fifth too high. The moduli are Voigt's averages, an upper bound. Neighbours are counted within 1.32 times the cation's usual distance to its three nearest anions, and their means are over the cations. The mean bond length averages each kind of bond's median. The formation energy is from the elements' crystals and molecules, with no correction. The electrons' responses are plain r²SCAN's. The spectrum is of independent electrons on a finer mesh, with the empty bands raised by HSE06's shift. Tauc's line is fitted where α is 30,000 to 200,000 per cm, and no gap is given where it ends well below the cells' lowest transitions. The index is at 633 nm, from ε∞ in a finite field, with that spectrum's dispersion.", "check_against_measurements": {"summary": "Against measurements on dense films and bulk glasses of oxides and oxynitrides, this method's mean error, and its root-mean-square error in a change, were: density 1% low and 5% (45 cases); Young's modulus 18% low and 21% (29 cases); index 1% high and 3% (34 cases); dielectric constant κ 3% low and 37% (76 cases); Tauc gap 13% low and 23% (31 cases, and 1 with no value). Over amorphous materials of all sorts, they were 1% high and 2% for 50 bond lengths, and 1% high and 13% for 53 coordination numbers. No formation energy or thermal conductivity was compared.", "properties": {"density": {"bar": "met", "least_change_taken_as_resolved": "12%"}, "Young's modulus": {"bar": "missed, with an error in a change of 21% (23% among films), against a bar of 11% and 64% for predicting no change", "least_change_taken_as_resolved": "26%"}, "refractive index": {"bar": "missed, with an error in a change of 4.1% among films, against a bar of 3.5% and 19% for predicting no change", "least_change_taken_as_resolved": "7%"}, "dielectric constant κ": {"bar": "missed, with an error in a change of 37% (45% among films), against a bar of 15% and 90% for predicting no change", "least_change_taken_as_resolved": "57%"}, "Tauc gap": {"bar": "missed, with an error in a change of 23%, against a bar of 9% and 39% for predicting no change", "least_change_taken_as_resolved": "26%"}, "mean bond length": {"bar": "missed, with an error in a change of 2.7% among films, against a bar of 2% and 22% for predicting no change", "least_change_taken_as_resolved": "4%"}, "mean coordination number": {"bar": "missed, with an error in a change of 13% (15% among films), against a bar of 10% and 69% for predicting no change", "least_change_taken_as_resolved": "17%"}}}, "atoms_in_the_cell": {"B": 27, "Na": 3, "O": 60, "Si": 9}, "density_g_per_cm3": 2.157, "youngs_modulus_gpa": 36.552, "mean_coordination": 3.487, "mean_bond_length_angstrom": 1.584, "formation_energy_ev_per_atom": -2.638, "static_dielectric_constant": 4.45, "refractive_index": 1.501, "tauc_gap_ev": 7.796, "bulk_modulus_gpa": 19.495, "shear_modulus_gpa": 15.39, "electronic_dielectric_constant": 2.228, "hse06_gap_between_levels_at_gamma_ev": 6.53, "failures": [], "structure_from_the_learned_potential": {"cubic_cell_side_angstrom": 10.74, "positions_angstrom": {"B": [[8.342, 7.142, 6.393], [6.521, 7.206, 10.185], [4.012, 8.87, 5.053], [4.287, 1.148, 8.819], [2.796, 8.173, 2.994], [10.537, 6.15, 10.655], [2.468, 5.606, 2.879], [6.8, 9.618, 9.902], [8.476, 8.699, 4.424], [4.918, 1.19, 4.744], [5.613, 2.094, 2.658], [5.336, 3.168, 9.895], [7.198, 4.92, 9.76], [9.142, 2.556, 4.757], [6.009, 6.634, 1.722], [9.556, 6.176, 2.119], [0.8, 0.337, 7.629], [4.847, 4.151, 6.385], [1.231, 6.557, 6.326], [1.991, 2.276, 8.391], [2.786, 1.681, 3.468], [0.288, 6.27, 3.928], [3.242, 3.913, 4.446], [1.545, 9.856, 9.754], [8.524, 4.359, 3.249], [9.541, 4.078, 10.19], [5.494, 0.06, 1.12]], "Na": [[7.736, 1.627, 0.069], [0.866, 3.422, 1.741], [9.252, 2.213, 7.969]], "O": [[6.411, 10.535, 0.027], [2.803, 4.723, 1.725], [0.768, 10.243, 8.68], [3.003, 8.318, 4.361], [2.087, 3.612, 8.514], [5.198, 0.82, 6.024], [6.61, 3.691, 9.925], [8.624, 3.227, 5.863], [9.995, 6.787, 0.998], [8.284, 5.779, 6.581], [5.271, 9.105, 4.556], [7.625, 4.879, 4.123], [8.838, 4.997, 2.078], [3.684, 0.922, 4.171], [2.42, 2.944, 3.857], [9.85, 6.716, 3.354], [1.615, 10.597, 0.147], [4.121, 0.267, 0.684], [3.274, 5.188, 4.028], [2.665, 9.302, 2.227], [7.685, 9.156, 3.428], [4.061, 3.491, 5.481], [9.168, 3.169, 3.519], [0.87, 1.724, 7.808], [5.91, 1.703, 3.961], [0.595, 10.642, 6.348], [0.52, 6.751, 5.186], [9.624, 9.393, 4.736], [6.04, 1.384, 1.605], [2.204, 1.182, 2.32], [6.451, 6.039, 9.491], [1.86, 5.356, 6.58], [5.858, 7.233, 2.925], [0.23, 6.921, 9.632], [6.205, 4.184, 6.278], [6.502, 9.457, 6.947], [6.258, 8.39, 9.583], [8.042, 7.633, 5.162], [4.88, 3.241, 2.52], [2.948, 1.389, 8.771], [6.819, 7.242, 0.793], [8.819, 10.684, 6.899], [8.546, 5.012, 9.794], [5.378, 5.491, 1.388], [3.866, 9.245, 6.369], [2.656, 6.969, 2.44], [9.694, 1.333, 4.863], [2.681, 6.151, 8.964], [5.242, 2.081, 9.082], [4.295, 4.697, 7.506], [10.681, 4.77, 10.648], [7.92, 9.979, 9.149], [1.028, 5.401, 3.191], [2.177, 8.65, 9.621], [4.314, 3.584, 10.676], [8.61, 7.994, 7.434], [5.529, 9.758, 2.079], [4.715, 10.658, 8.415], [1.216, 7.539, 7.285], [9.458, 2.781, 10.099]], "Si": [[6.107, 8.821, 3.197], [5.07, 10.2, 6.907], [4.309, 4.294, 1.404], [7.963, 9.48, 7.614], [1.582, 7.347, 8.868], [9.881, 10.672, 5.655], [2.74, 4.945, 7.895], [7.645, 4.565, 5.716], [2.71, 10.651, 1.367]]}}, "structure_relaxed_by_dft": {"cubic_cell_side_angstrom": 10.66, "positions_angstrom": {"B": [[8.301, 7.063, 6.349], [6.532, 7.174, 10.097], [3.978, 8.773, 4.999], [4.212, 1.085, 8.734], [2.751, 8.147, 2.913], [10.43, 6.192, 10.591], [2.453, 5.583, 2.81], [6.809, 9.62, 9.812], [8.448, 8.602, 4.347], [4.835, 1.184, 4.797], [5.598, 2.055, 2.738], [5.335, 3.102, 9.739], [7.184, 4.876, 9.602], [9.06, 2.493, 4.633], [6.009, 6.537, 1.708], [9.365, 6.153, 2.09], [0.754, 0.379, 7.535], [4.824, 4.1, 6.408], [1.221, 6.506, 6.282], [1.927, 2.274, 8.324], [2.722, 1.713, 3.474], [0.259, 6.208, 3.876], [3.192, 3.933, 4.447], [1.507, 9.868, 9.649], [8.339, 4.318, 3.18], [9.521, 4.063, 10.172], [5.483, 0.087, 1.111]], "Na": [[8.076, 1.382, 0.573], [0.888, 3.41, 1.657], [8.974, 2.061, 8.105]], "O": [[6.415, 10.543, 0.012], [2.825, 4.678, 1.685], [0.677, 10.199, 8.588], [2.956, 8.279, 4.283], [2.062, 3.597, 8.536], [5.043, 0.793, 6.082], [6.593, 3.646, 9.673], [8.586, 3.136, 5.774], [9.807, 6.8, 0.99], [8.254, 5.695, 6.52], [5.227, 9.057, 4.493], [7.469, 4.796, 4.107], [8.601, 5.001, 2.019], [3.622, 0.949, 4.166], [2.343, 2.966, 3.887], [9.701, 6.611, 3.347], [1.583, 10.633, 0.11], [4.109, 0.358, 0.685], [3.23, 5.198, 3.999], [2.597, 9.284, 2.163], [7.645, 9.071, 3.356], [4.034, 3.509, 5.463], [9.005, 3.122, 3.394], [0.785, 1.766, 7.74], [5.868, 1.689, 4.057], [0.642, 10.605, 6.238], [0.515, 6.674, 5.134], [9.628, 9.268, 4.619], [6.089, 1.338, 1.714], [2.157, 1.238, 2.306], [6.456, 6.02, 9.381], [1.855, 5.312, 6.566], [5.811, 7.14, 2.905], [0.215, 6.984, 9.589], [6.186, 4.071, 6.334], [6.464, 9.379, 6.901], [6.296, 8.375, 9.511], [7.984, 7.58, 5.128], [4.82, 3.163, 2.553], [2.872, 1.334, 8.62], [6.804, 7.186, 0.79], [8.785, 10.583, 6.749], [8.537, 4.96, 9.67], [5.442, 5.361, 1.374], [3.847, 9.062, 6.34], [2.64, 6.942, 2.35], [9.635, 1.274, 4.668], [2.655, 6.151, 8.946], [5.168, 2.031, 8.917], [4.269, 4.653, 7.524], [10.634, 4.815, 10.606], [7.922, 9.99, 9.041], [1.002, 5.385, 3.089], [2.182, 8.683, 9.52], [4.357, 3.484, 10.598], [8.571, 7.913, 7.394], [5.475, 9.628, 1.987], [4.624, 10.475, 8.426], [1.2, 7.508, 7.223], [9.46, 2.754, 10.208]], "Si": [[6.06, 8.737, 3.141], [5.002, 10.056, 6.915], [4.326, 4.208, 1.392], [7.942, 9.412, 7.527], [1.573, 7.36, 8.809], [9.862, 10.571, 5.516], [2.715, 4.924, 7.904], [7.589, 4.466, 5.696], [2.68, 10.647, 1.333]]}}, "run_times": ["melt and quench on the learned potential PET-MAD-S 1.6, 6 runs (96 to 100 atoms): 2,977 to 4,267 s each on 4 vCPUs (Intel Xeon).", "r²SCAN+rVV10 relaxation in VASP, 6 runs (96 to 100 atoms): 432 to 1,815 s each on 16 vCPUs (AMD EPYC, Intel Xeon).", "r²SCAN response to a field in VASP, 4 runs (96 to 99 atoms): 671 to 1,429 s each on 16 vCPUs (AMD EPYC, Intel Xeon).", "r²SCAN+rVV10 force constants in VASP, 4 runs (96 to 99 atoms): 733 to 1,466 s each on 16 vCPUs (AMD EPYC, Intel Xeon).", "r²SCAN+rVV10 elastic constants in VASP, 4 runs (96 to 99 atoms): 1,080 to 1,579 s each on 16 vCPUs (AMD EPYC, Intel Xeon).", "HSE06 levels in VASP, 4 runs (96 to 99 atoms): 70 to 166 s each on 16 vCPUs (AMD EPYC, Intel Xeon).", "r²SCAN optical spectrum in VASP, 4 runs (96 to 99 atoms): 365 to 825 s each on 16 vCPUs (AMD EPYC, Intel Xeon).", "r²SCAN+rVV10 elastic constants in VASP, with no result, 2 runs: 1,504 to 2,110 s each on 16 vCPUs (AMD EPYC)."]}